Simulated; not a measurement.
{"formula": "YMgIn", "space_group": "P-62m", "property": "vacancy", "of": {"defect": "In vacancy", "site": ["In", "1a", 0, 0, 0], "charge": 0}, "method": {"name": "r²SCAN supercell, relaxed in a fixed cell", "program": "dft", "known_error": "In 25 pure metals the vacancy's energy was 0.3 eV from the measured one on average and up to 1.1 eV off; no alloy or metallic compound was checked, and of magnetic compounds only two oxides, whose O vacancies were 0.3 and 0.9 eV too high."}, "notes": ["It is in a supercell of 54 atoms that repeats every 9.3 Å.", "Its cell was run without spin, so no moment was looked for.", "In the compound the chemical potential of In is at most its element's, and wherever it is lower, the vacancy costs less by as much.", "An element's sites are numbered in the order in which the structure lists them."], "values": {"formation_energy_with_its_atom_put_in_its_element_eV": 2.4, "the_same_with_no_atom_moved_eV": 2.59, "element_as": "tetragonal In (space group I4/mmm)", "change_of_net_moment_muB": null}, "structure": {"cell": {"a": 7.523, "c": 4.666}, "sites": [["Y", "3f", 0.4341, 0, 0], ["Mg", "3g", 0.7587, 0, 0.5], ["In", "1a", 0, 0, 0], ["In", "2d", "1/3", "2/3", 0.5]], "relaxed_in": "r²SCAN", "starting_structure": "a calculated one from the Materials Project"}, "ground_state": {"method": "r²SCAN", "program": "dft", "energy_above_hull_meV_per_atom": 0, "magnetic_order": "none"}, "notes_on_the_results": {"notes": ["Of the sites that DFT relaxed, the cheapest is In1.", "Relaxing moves the nearest atoms: 6 Mg by 0.13 Å inwards; 3 Y by 0.08 Å inwards.", "A learned potential (PET-OMat) gave DFT its first guesses, and found no other low minimum by pushing the atoms around this vacancy. Also relaxed: In2, 0.60 eV higher (its largest move is Mg's 0.13 Å). That comparison is only on the relaxation's coarser k-points."]}, "run_times": {"this_property": ["The learned potential PET-OMat, relaxations of a supercell with a vacancy (53 atoms, 2 defect positions): 22 s on 16 vCPUs (Intel Xeon).", "r²SCAN relaxation in a fixed cell, 3 runs (12 k-points): from 19 s (54 atoms, 3 steps) to 22 s (53 atoms, 4 steps) on 16 vCPUs (AMD EPYC), summing to 61 s.", "r²SCAN single point, 3 runs: from 10 s (9 atoms, 72 k-points) to 48 s (53 atoms, 12 k-points) on 4 vCPUs (AMD EPYC), summing to 88 s.", "r²SCAN single point, 2 runs (53 atoms): 14 s (12 k-points) and 83 s (175 k-points) on 16 vCPUs (AMD EPYC).", "Together these used 54 vCPU-minutes.", "Its runs, timed or not, include those on the perfect crystal, but not any shared ones behind its element's energy."]}}